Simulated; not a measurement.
{"formula": "Ni5Ru", "space_group": "Cmmm", "property": "relaxed structure and formation energy", "method": {"name": "r²SCAN", "program": "dft", "known_error": "On magnetic metals in our tests, it missed measured formation enthalpies by 0.08 eV per atom and volumes by 2% on average. Its competing phases and elements may have used any of our builds. Put on one zero, their energies agreed within 0.13 meV per atom in nine of ten, but about one magnetic run in fifty ended in another state."}, "notes": ["A learned potential took the relaxation's first steps, and DFT finished it. No distortion of lower symmetry was looked for, except any that an order of spins or orbitals brings, so the crystal may be unstable against one.", "The hull is built from a list of measured and predicted phases of these elements, in the same method. Most of those were relaxed by a learned potential and then loosely by DFT, which in a few left the potential's cell as it was.", "In our tests the cohesive energies of 22 transition metals missed by 0.4 eV per atom on average, and a compound carries its elements' errors in proportion.", "The states at the Fermi level are averaged over about 0.1 eV.", "A label such as Ni1 counts that element's sites, in the structure's order.", "The formation energy is relative to ferromagnetic fcc Ni and hcp Ru.", "Our list of phases has no other structure of this formula, so none was compared.", "The calculation leaves out spin–orbit coupling, which is strong on Ru, and can change or remove the moments, and with them the order and any gap.", "r²SCAN can give a metal moments that are too large, or that the real one lacks, and can choose the wrong order."], "values": {"formation_energy_eV_per_atom": 0.063, "energy_above_hull_meV_per_atom": 63, "cohesive_energy_eV_per_atom": 4.86, "band_gap_eV": 0.0, "states_at_fermi_level_per_eV_per_atom": 0.83, "unenhanced_sommerfeld_coefficient_mJ_per_K2_per_mol_of_atoms": 1.95, "density_g_per_cm3": 9.71, "volume_Å3_per_atom": 11.25, "magnetic_order": "ferromagnetic", "kind_of_order_is_decided_in_this_method": true, "net_moment_μB_per_formula_unit": 5.69, "dimensions_of_bonding": 3, "is_polar": false, "nearest_neighbours_Å": {"Ni–Ni": 2.47, "Ni–Ru": 2.51}, "neighbours": {"Ni1": "8 Ni (4 at 2.51 and 4 at 2.54 Å) and 4 Ru at 2.52 Å [cuboctahedron]", "Ni2": "10 Ni at 2.47 to 2.54 Å and 2 Ru at 2.53 Å [cuboctahedron]", "Ni3": "10 Ni (2 at 2.48, 4 at 2.51 and 4 at 2.52 Å) and 2 Ru at 2.51 Å [cuboctahedron]", "Ru": "12 Ni (4 at 2.51, 4 at 2.52 and 4 at 2.53 Å) [cuboctahedron]"}, "shortest_distances_of_other_pairs_Å": {"Ru–Ru": 3.56}, "lowest_mixture_of_other_formulas": [{"formula": "Ni", "share_of_atoms": 0.833}, {"formula": "Ru", "share_of_atoms": 0.167}], "energy_above_that_mixture_meV_per_atom": 63}, "structure": {"cell": {"a": 3.574, "b": 10.601, "c": 3.564}, "sites": [["Ni", "2a", 0, 0, 0], ["Ni", "4i", 0, 0.3302, 0], ["Ni", "4j", 0, 0.1669, 0.5], ["Ru", "2c", 0.5, 0, 0.5]], "relaxed_in": "r²SCAN", "before_relaxation": {"source": "a calculated one from the Alexandria database", "space_group": "Cmmm", "cell": {"a": 3.585, "b": 10.701, "c": 3.598}, "sites": [["Ni", "2a", 0, 0, 0], ["Ni", "4i", 0, 0.3309, 0], ["Ni", "4j", 0, 0.1669, 0.5], ["Ru", "2c", 0.5, 0, 0.5]]}}, "run_times": {"relaxation_and_ground_state": ["The learned potential PET-OMat, first guess at the structure, which DFT may not use (6 atoms): 8 s on 4 vCPUs (AMD EPYC).", "r²SCAN single point, 11 runs (6 atoms): from 11 s (160 k-points, spin-polarised) to 41 s (1,344 k-points, spin-polarised) on 4 vCPUs (Intel Xeon), summing to 4.0 min.", "r²SCAN single point, 22 runs (spin-polarised): from 4 s (12 atoms, 324 k-points, light settings) to 40 s (12 atoms, 378 k-points, light settings) on 16 vCPUs, summing to 6.9 min.", "r²SCAN relaxation, 2 runs (spin-polarised, 6 steps): 6 s (6 atoms, 576 k-points) and 11 s (12 atoms, 324 k-points) on 16 vCPUs (AMD EPYC).", "r²SCAN single point, 2 runs (6 atoms, 648 k-points, spin-polarised, light settings): 3.0 to 5.3 min each on 4 vCPUs (Intel Xeon).", "r²SCAN single point with band energies (6 atoms, 1,344 k-points, bands at 491 k-points, spin-polarised): 8 s on 16 vCPUs (AMD EPYC).", "Together these used 2.8 vCPU-hours."]}}